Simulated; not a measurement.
{"material": "amorphous Si₅₁B₂₇Ba₂₂ oxide", "family": "silicate glasses and oxynitrides", "design": {"base": "Si", "second": "B", "second_percent": 27, "third": "Ba", "third_percent": 22, "fourth": null, "fourth_percent": 0, "nitrogen": 0}, "nominal_atomic_percent": {"B": 10.21, "Ba": 8.32, "O": 62.19, "Si": 19.28}, "method": "One cell of this glass, which learned potentials quenched from the melt and DFT then relaxed. One cell's values scatter about the glass's. Springs kept the hot anions from pairing. So fast a quench leaves more disorder than a real glass has, and the composition may really crystallise or unmix. VASP then calculated the cells in r²SCAN+rVV10 at one k-point, without spin. A cell counts as relaxed if no force is over 0.15 eV/Å. A learned potential proposes how the ions follow a strain or a field, and directions in which it slides are pinned. That can leave one cell's modulus a fifth too high. The moduli are Voigt's averages, an upper bound. Neighbours are counted within 1.32 times the cation's usual distance to its three nearest anions, and their means are over the cations. The mean bond length averages each kind of bond's median. The formation energy is from the elements' crystals and molecules, whose runs had their own cutoff and k-meshes, with no correction. The electrons' responses are plain r²SCAN's. The spectrum is of independent electrons on a finer mesh, with the empty bands raised by HSE06's shift. Tauc's line is fitted where α is 30,000 to 200,000 per cm, and no gap is given where it ends well below the cells' lowest transitions. The index is at 633 nm, from ε∞ in a finite field, with that spectrum's dispersion.", "check_against_measurements": {"summary": "Against measurements on dense films and bulk glasses of oxides and oxynitrides, this method's mean error, and its root-mean-square error in a change, were: density 1% low and 5% (45 cases); Young's modulus 18% low and 21% (29 cases); index 1% high and 3% (34 cases); dielectric constant κ 3% low and 37% (76 cases); Tauc gap 13% low and 23% (31 cases, and 1 with no value). Over amorphous materials of all sorts, they were 1% high and 2% for 50 bond lengths, and 1% high and 13% for 53 coordination numbers. No formation energy or thermal conductivity was compared.", "properties": {"density": {"bar": "met", "least_change_taken_as_resolved": "12%"}, "Young's modulus": {"bar": "missed, with an error in a change of 21% (23% among films), against a bar of 11% and 64% for predicting no change", "least_change_taken_as_resolved": "26%"}, "refractive index": {"bar": "missed, with an error in a change of 4.1% among films, against a bar of 3.5% and 19% for predicting no change", "least_change_taken_as_resolved": "7%"}, "dielectric constant κ": {"bar": "missed, with an error in a change of 37% (45% among films), against a bar of 15% and 90% for predicting no change", "least_change_taken_as_resolved": "57%"}, "Tauc gap": {"bar": "missed, with an error in a change of 23%, against a bar of 9% and 39% for predicting no change", "least_change_taken_as_resolved": "26%"}, "mean bond length": {"bar": "missed, with an error in a change of 2.7% among films, against a bar of 2% and 22% for predicting no change", "least_change_taken_as_resolved": "4%"}, "mean coordination number": {"bar": "missed, with an error in a change of 13% (15% among films), against a bar of 10% and 69% for predicting no change", "least_change_taken_as_resolved": "17%"}}}, "atoms_in_the_cell": {"B": 10, "Ba": 8, "O": 61, "Si": 19}, "density_g_per_cm3": 3.262, "youngs_modulus_gpa": 48.724, "mean_coordination": 4.676, "mean_bond_length_angstrom": 2.02, "formation_energy_ev_per_atom": -2.958, "bulk_modulus_gpa": 36.086, "shear_modulus_gpa": 19.108, "failures": [], "structure_from_the_learned_potential": {"cubic_cell_side_angstrom": 11.161, "positions_angstrom": {"B": [[9.152, 7.691, 2.793], [11.042, 3.027, 4.069], [10.739, 2.452, 1.094], [3.299, 5.522, 5.71], [5.86, 1.356, 1.576], [1.09, 4.894, 5.073], [0.108, 8.965, 3.546], [1.188, 8.013, 8.103], [7.472, 10.4, 8.487], [9.287, 11.071, 9.321]], "Ba": [[1.66, 2.213, 7.034], [7.211, 9.884, 0.573], [9.024, 5.161, 6.655], [9.782, 10.166, 5.934], [6.4, 2.516, 9.21], [3.604, 7.462, 2.634], [3.914, 5.443, 9.202], [5.502, 4.002, 4.32]], "O": [[8.981, 7.734, 6.965], [4.942, 3.823, 10.865], [4.693, 9.306, 0.925], [7.882, 0.265, 9.426], [9.392, 2.838, 1.462], [11.127, 3.807, 8.411], [5.692, 8.564, 5.264], [9.873, 6.757, 2.088], [9.006, 0.216, 2.702], [1.203, 10.87, 6.3], [6.184, 1.125, 0.331], [6.776, 5.963, 5.535], [6.415, 2.253, 6.416], [2.922, 6.616, 0.166], [7.727, 0.432, 4.918], [2.228, 9.104, 10.877], [10.772, 2.475, 10.689], [4.385, 8.356, 9.634], [7.765, 2.555, 3.449], [6.397, 0.524, 2.606], [10.174, 0.83, 8.591], [1.273, 4.481, 10.71], [1.95, 8.383, 7.054], [6.594, 9.416, 8.997], [3.203, 9.498, 5.04], [1.746, 7.178, 9.046], [1.014, 3.511, 4.635], [3.147, 1.882, 0.252], [2.321, 5.478, 4.735], [3.566, 2.057, 8.767], [5.214, 0.069, 5.41], [5.664, 6.023, 2.36], [0.628, 8.712, 4.874], [1.151, 5.728, 2.035], [11.084, 8.486, 8.325], [3.08, 4.076, 1.61], [7.176, 10.872, 7.195], [3.478, 4.616, 6.664], [1.442, 0.794, 9.749], [8.966, 7.27, 9.624], [4.517, 9.684, 7.335], [4.241, 6.51, 5.381], [0.168, 5.45, 5.782], [10.01, 10.928, 10.565], [9.975, 3.882, 3.868], [7.951, 4.906, 2.608], [5.03, 2.391, 2.026], [0.216, 10.388, 3.289], [5.589, 7.302, 7.576], [10.855, 1.664, 3.933], [7.788, 7.61, 2.572], [9.837, 4.968, 10.561], [0.533, 3.301, 1.689], [7.661, 4.938, 9.075], [9.768, 8.637, 3.539], [0.846, 8.218, 2.565], [7.552, 6.165, 0.331], [11.09, 1.08, 1.358], [8.962, 9.771, 8.558], [0.329, 7.357, 0.117], [3.886, 10.91, 10.05]], "Si": [[1.561, 4.42, 1.176], [7.168, 6.175, 1.921], [11.035, 0.934, 10.012], [1.822, 7.535, 10.655], [10.634, 0.513, 2.779], [1.731, 9.458, 5.814], [8.448, 5.78, 10.168], [9.482, 8.168, 8.389], [7.738, 0.933, 3.395], [6.567, 0.725, 6.072], [8.833, 3.595, 2.75], [11.025, 4.044, 9.951], [4.654, 9.748, 5.72], [3.061, 1.147, 9.967], [4.109, 3.076, 0.814], [5.702, 7.04, 5.932], [5.282, 8.707, 8.356], [0.245, 7.015, 1.69], [3.818, 9.455, 10.773]]}}, "structure_relaxed_by_dft": {"cubic_cell_side_angstrom": 11.141, "positions_angstrom": {"B": [[9.126, 7.663, 2.835], [10.993, 3.043, 4.057], [10.706, 2.43, 1.077], [3.276, 5.549, 5.695], [5.813, 1.291, 1.602], [1.063, 4.949, 5.043], [0.108, 8.942, 3.572], [1.194, 7.97, 8.069], [7.459, 10.382, 8.507], [9.296, 11.025, 9.299]], "Ba": [[1.742, 2.259, 6.998], [7.202, 9.82, 0.596], [8.998, 5.14, 6.617], [9.778, 10.169, 5.931], [6.457, 2.505, 9.248], [3.569, 7.491, 2.661], [3.958, 5.431, 9.215], [5.486, 4.037, 4.256]], "O": [[8.907, 7.719, 6.925], [4.965, 3.802, 10.89], [4.671, 9.269, 0.916], [7.895, 0.227, 9.481], [9.345, 2.825, 1.413], [11.139, 3.799, 8.382], [5.716, 8.578, 5.246], [9.85, 6.714, 2.142], [8.979, 0.209, 2.705], [1.228, 10.857, 6.315], [6.131, 1.057, 0.353], [6.783, 5.965, 5.473], [6.43, 2.305, 6.423], [2.893, 6.594, 0.186], [7.723, 0.453, 4.94], [2.199, 9.072, 10.841], [10.759, 2.459, 10.646], [4.357, 8.316, 9.602], [7.71, 2.527, 3.401], [6.358, 0.453, 2.633], [10.137, 0.843, 8.529], [1.284, 4.462, 10.694], [1.997, 8.352, 7.051], [6.585, 9.387, 9.006], [3.219, 9.497, 5.031], [1.709, 7.127, 9.034], [0.98, 3.548, 4.621], [3.133, 1.871, 0.24], [2.31, 5.516, 4.704], [3.648, 2.068, 8.749], [5.217, 0.108, 5.422], [5.617, 6.046, 2.315], [0.646, 8.689, 4.893], [1.145, 5.701, 2.054], [11.062, 8.453, 8.234], [3.073, 4.044, 1.634], [7.156, 10.907, 7.234], [3.416, 4.651, 6.669], [1.471, 0.841, 9.642], [8.984, 7.252, 9.59], [4.529, 9.68, 7.327], [4.251, 6.511, 5.361], [0.146, 5.516, 5.749], [10.088, 10.874, 10.504], [9.913, 3.879, 3.828], [7.875, 4.875, 2.561], [5.0, 2.341, 2.053], [0.207, 10.368, 3.316], [5.599, 7.291, 7.545], [10.818, 1.672, 3.941], [7.763, 7.589, 2.595], [9.823, 4.948, 10.539], [0.51, 3.288, 1.681], [7.633, 4.937, 9.064], [9.745, 8.611, 3.581], [0.833, 8.199, 2.573], [7.559, 6.212, 0.322], [11.059, 1.065, 1.365], [8.954, 9.747, 8.522], [0.299, 7.324, 0.137], [3.869, 10.871, 10.014]], "Si": [[1.561, 4.401, 1.185], [7.133, 6.179, 1.902], [11.043, 0.944, 9.921], [1.788, 7.501, 10.639], [10.61, 0.511, 2.793], [1.754, 9.44, 5.825], [8.444, 5.782, 10.142], [9.461, 8.141, 8.334], [7.698, 0.904, 3.399], [6.569, 0.769, 6.095], [8.774, 3.574, 2.706], [11.02, 4.033, 9.926], [4.67, 9.755, 5.713], [3.09, 1.151, 9.924], [4.103, 3.046, 0.834], [5.717, 7.044, 5.899], [5.279, 8.682, 8.344], [0.232, 6.982, 1.713], [3.795, 9.42, 10.742]]}}, "run_times": ["melt and quench on the learned potential PET-MAD-S 1.6 (with VASP's single points, to correct its pressure), 6 runs (98 to 100 atoms): 3,056 to 3,287 s each on 4 vCPUs (AMD EPYC).", "r²SCAN+rVV10 relaxation in VASP, 6 runs (98 to 100 atoms): 257 to 1,413 s each on 16 vCPUs (AMD EPYC).", "r²SCAN response to a field in VASP, 4 runs (98 to 100 atoms): 1,050 to 1,658 s each on 16 vCPUs (AMD EPYC, Intel Xeon).", "r²SCAN+rVV10 force constants in VASP, 4 runs (98 to 100 atoms): 386 to 775 s each on 16 vCPUs (AMD EPYC).", "r²SCAN+rVV10 elastic constants in VASP, 6 runs (98 to 100 atoms): 562 to 1,096 s each on 16 vCPUs (AMD EPYC, Intel Xeon).", "HSE06 levels in VASP, 4 runs (98 to 100 atoms): 141 to 277 s each on 16 vCPUs (AMD EPYC, Intel Xeon).", "r²SCAN optical spectrum in VASP, 4 runs (98 to 100 atoms): 322 to 549 s each on 16 vCPUs (AMD EPYC, Intel Xeon)."]}